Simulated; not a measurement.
{"formula": "Co2SiO4", "space_group": "Pnma", "property": "sound speeds, the Debye temperature, and rough estimates of the thermal conductivity", "method": {"name": "Christoffel's equation for sound, starting from the crystal as relaxed in AM05", "program": "VASP 6.6.1", "in_general": "The elastic constants, from strained cells in the ground state's own method, give the speeds and the Debye temperature. Cahill's model gives the conductivity of a glass, and Slack's formula a rough one for the crystal, with no scattering calculated and the anharmonicity guessed from Poisson's ratio. In our test on 51 measured crystals, with r²SCAN's elastic constants, Slack's was typically off by a factor of 2.6, either way. The ground state's own program gives the stresses. Our own scripts fit the elastic constants to them, and apply the published formulas.", "caveats": ["The ground state's runs didn't search the filling of the open d or f shell, so a state of lower energy, perhaps with a gap, may have been missed."]}, "structure": {"cell": {"a": 9.96, "b": 5.815, "c": 4.841}, "sites": [["Co", "4a", 0, 0, 0], ["Co", "4c", 0.2335, 0.25, 0.4925], ["Si", "4c", 0.4083, 0.25, 0.9251], ["O", "4c", 0.0613, 0.25, 0.714], ["O", "4c", 0.409, 0.25, 0.2618], ["O", "8d", 0.1638, 0.5249, 0.2777]], "relaxed_in": "AM05", "starting_structure": "a measured one from the Crystallography Open Database"}, "values": {"longitudinal_sound_speed_of_a_polycrystal_in_km/s": null, "shear_sound_speed_of_a_polycrystal_in_km/s": null, "Debye_mean_of_the_sound_speeds_in_km/s": null, "highest_sound_speed_in_any_direction_in_km/s": null, "lowest_sound_speed_in_any_direction_in_km/s": null, "acoustic_impedance_of_a_polycrystal_in_MRayl": null, "Debye_temperature_from_the_elastic_constants_in_K": null, "least_lattice_thermal_conductivity_at_300_K_by_Cahill's_model_in_W/(m_K)": null, "lattice_thermal_conductivity_at_300_K_by_Slack's_formula_in_W/(m_K)": null}, "notes_on_the_results": {"notes": ["Sound, from the elastic constants by VASP's AM05: not settled, since a strained cell's calculation failed."]}, "run_times": {"this_calculation": ["The learned potential PET-OMat, finite-difference Hessian to precondition DFT's relaxation, 2 runs (28 atoms): 12 s each on 4 vCPUs (AMD EPYC).", "VASP, AM05 relaxation in a fixed cell for the elastic constants (28 atoms, 720 k-points, spin-polarised, 5 steps): 8.1 h on 32 vCPUs (AMD EPYC).", "VASP, AM05 relaxation in a fixed cell for the elastic constants, unfinished (28 atoms, 720 k-points, spin-polarised): 10 h on 32 vCPUs (AMD EPYC).", "Together these used 580 vCPU-hours."]}}